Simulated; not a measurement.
{"defect": "a dangling bond on Ga, backed by three N", "passivant": "OH", "place": "0.6 Å into the GaN from interface 1, the Ga face, (0001), of GaN under Si₃N₄", "stack": "Si₃N₄ on the polar faces of GaN", "series": ["one dangling bond's passivants (at H159, a dangling bond on Ga, backed by three N) in a stack of Si₃N₄ on the polar faces of GaN, by the passivant", "OH on the dangling bonds in a stack of Si₃N₄ on the polar faces of GaN", "OH, at the dangling bond that H159 leaves in a stack of Si₃N₄ on the polar faces of Al₀.₂₅Ga₀.₇₅N, and in stacks of the same bonding, by the channel's share of Al"], "model": "The clean cell has 292 atoms and is 11.5 × 11.5 Å in the plane. It repeats 12 Å of GaN and 11 Å of amorphous Si₃N₄, with no vacuum. In the plane the GaN has r²SCAN's lattice constant (a = 3.184 Å). The film is one small network of about 3.0 g/cm³, which stands in for the glass. 10% of its atoms are H, which its band edges and permittivity leave out. Interface 1 has 13 Ga–N bonds to the film. Interface 2 has seven N–Si bonds to the film, with three threefold N atoms left unbonded to it. Both faces' bonding was chosen by counting electrons, to fill every bond and to offset the crystal's polarisation. In r²SCAN the highest filled level, which lies mostly on N in the film, is 0.4 eV over the channel's valence edge. The cell has one twofold N atom, five fourfold N atoms and one fivefold Si atom. The cell is one of 48 networks that were annealed by switching bonds under a model of springs, with 21 H atoms on chosen sorts of site. The learned potential PET-MAD relaxed the lowest, and r²SCAN chose among eight for a low energy, a clean gap, a small field in the channel and a usual density. The cell was aged until 47 anneals and pushes with PET-MAD proposed nothing that r²SCAN put 0.01 eV lower. r²SCAN then relaxed its atoms and its period. A real interface has many local structures, and this is only one.", "method": "Plane-wave PAW DFT in our DFT code, with waves that fade out about a cutoff of 510 eV and end at 561, the one k-point (¼, ¼, ¼) and 0.01 eV of Gaussian smearing. The meta-GGA r²SCAN and the screened hybrid HSE06 each relaxed all the atoms, at a fixed lattice. The learned potential PET-MAD, which knows no charge, relaxed 12 starts of the bare defect and 50 with the passivant, and proposed their forms. Rough neutral single points, and then the relaxed states' orbitals, suggested which charges could be stable with the Fermi level between about 0.0 and 4.8 eV on HSE06's scale below. No charge past ±4 was tried, nor past ±2 in a cell that differs from the clean one only by an O atom or an added H. r²SCAN relaxed the likeliest forms, and any that were built by rule, with the charge +1, 0 or −1 when bare and 0 with the passivant. In each charge that the passivated one held, it also relaxed any new form among the lowest two that another learned potential found from those forms and 32 or more distortions. For the passivated defect that search had two rounds, whose starts and forms are counted together, repeats included. The second had more and other distortions, and handed up to twice as many forms to r²SCAN. HSE06 relaxed the lowest of them, and further starts. Each charge's lowest state was then solved again with a free spin and a search for lower electronic states. A charge counts only if it stays at the defect, and its periodic images are removed by this study's own solution of Komsa and Pasquarello's model for layered dielectrics. The single points are only of the charges that HSE06 holds. So small a cell can't show a shallow level. A layer's band edges are calculated apart, in the same functional on a k-mesh, and lined up by the potential at its inner atoms. They are the bulk material's, and lack a thin layer's confinement, though a monolayer's are those of the lone sheet. A crystal's have r²SCAN's shift from spin–orbit coupling, which nothing else has, and a glass's lie in the tails of its bands. No energy has vibrations or temperature.", "known_errors": "Against 10 measured activation energies of H₂'s reaction with dangling bonds and of the H's loss, with zero-point terms, HSE06 was 0.35 eV off on average (16% of their size). That missed our marks, but beat predicting no change between like cases. The others' mean misses were: HISS 0.36 eV (17%), r²SCAN 0.39 eV (18%). At the Si and Ge of a channel, its barriers counted from H₂ in the gas were on average 0.33 eV too low (21%), and its energies to free an H atom 0.48 eV too high (18%). Some of the measured barriers count from H₂ dissolved in the oxide, which could move that first error by 0.1 eV (6%) either way. Those are all in Si, SiGe, SiC or SiO₂, and no other material's, passivant's or step's energy was checked. r²SCAN's anharmonic X–H stretches were on average 2.6% from 12 measured ones, some of them on free surfaces. That failed our check, as it did no better between like cases than predicting no change. Against 10 measured levels of dangling bonds at Si and SiC under SiO₂, HSE06 was 0.58 eV off on average (28% of the gap). That failed our check, as it did no better between like cases than predicting no change. On Si its +1/0 levels were on average 0.31 eV too low (28%), and its 0/−1 levels 0.13 eV too high (12%). On SiC those of a C adatom over a second-layer C, which may not be the measured centre, were 2.01 eV too high (62%). On the hollow site, which was tried afterwards, its +1/0 level was 0.43 eV too low (13%), and its 0/−1 level 0.92 eV too high (28%). Against 46 measured levels of main-group defects in bulk crystals, placed in the middle of such stacks' channels, HSE06 gave a value for 43, and was 0.13 eV off on average (7% of the gap). That missed our marks, but beat predicting no change between like cases. Against 24 measured levels of transition metals placed likewise, HSE06 was 0.18 eV off on average (13% of the gap). That passed our check. Against 9 measured levels in insulators, which are less surely assigned, HSE06 gave a value for 7, and was 0.54 eV off on average (8% of the insulator's calculated gap), mostly too low. That missed our marks, but beat predicting no change between like cases. Against 36 measured valence offsets at insulators, HSE06 was 0.73 eV off on average (36% of their size), mostly too low. That missed our marks, but beat predicting no change between like cases. HSE06's isotropic hyperfine couplings were a median of 22% from 9 measured ones. That missed our marks, but beat predicting no change between like cases. This stack's HSE06 barrier for holes from amorphous Si₃N₄ into GaN, at its (0001) face, is 0.10 eV (23%) over the median of 4 laboratories' measurements, which span 1.6 eV. This stack's HSE06 barrier for holes from GaN into amorphous Si₃N₄, at its (000-1) face, is 0.51 eV (11% of the latter layer's calculated gap) under the median of 2 laboratories' measurements. At the nitride's K centre (a dangling bond on Si with three N behind it), HSE06 had the neutral's spin on that Si, as measured, at 6 of 6 sites, and the measured negative U at 2 of 6 sites (with no value at 1). The mean of its two levels was 1.22 eV too low (27% of the gap). This is no independent check. A 4×4 k-mesh moved r²SCAN's formation energies of seven defects by up to 0.03 eV (about 1%) in a stack on Si that is 12 Å wide, and a Si vacancy's by 0.18 eV (about 5%) in one of 11 Å. The search for forms had one round unless the method says two, and it can miss a lower one, above all in a glass. After one round, a harder search put some charge over 0.1 eV lower in r²SCAN in 18 of 70 random defects, by 0.55 eV on average (19% of those formation energies) and up to 1.3. After two, a third round did so in 8 of 50 others, by 0.47 eV on average (23% of those formation energies) and up to 1.0. A state with fewer than two unpaired electrons had our DFT code's light search for lower electronic states, and its standard one lowered none of 180 such states. In 139 defects, VASP's r²SCAN levels on the same structures differed by 0.02 eV on average (0.8% of the first layer's HSE06 gap). In 73 cases drawn at random, a wider search from another seed found a passivated form over 0.1 eV lower in r²SCAN for 21, by up to 3.44 eV (74% of its binding energy). In 69 cases, VASP's r²SCAN binding energy on the same structures differed by 0.03 eV on average (0.5%).", "notes": ["The stack was built round an H atom at this site, so a larger passivant may have less room than one that was there as the insulator grew.", "In each charge the search preferred forms in which the passivant stays as a cap on that atom. One with other bonds can be lower.", "In HSE06 the valence band of amorphous Si₃N₄ reaches into the gap of GaN, to 0.53 eV, so a level or a Fermi level under that lies in that band.", "With the passivant: No other charge was run, as no form had an orbital at the defect that could take one in that range. This cell can't show a shallow level.", "With the passivant: The defect may have further levels in its own layer's wider gap, since a charge whose orbital lies in the bands of GaN can't be kept on it here.", "With the passivant: In charge 0 it lies 0.5 Å into the amorphous Si₃N₄ from interface 1, the Ga face, (0001), of GaN under Si₃N₄."], "conventions": "Edges, levels and orbitals count from each functional's own valence edge of GaN, where that layer comes nearest to the bare defect. A built-in field makes that edge vary with depth, which moves any energy that changes the charge. A binding energy is what it takes to remove the passivant, and a reaction energy is negative where passivation gives energy off. An energy at an edge or at mid-gap has the Fermi level there in GaN, and each defect in its lowest held charge. Atoms keep their numbers in the clean stack, added ones follow those, and z runs across the layers. Each near atom is at its periodic image nearest the defect, so a bond may cross the cell's edge. An IAO charge is an atom's charge in our DFT code's intrinsic atomic orbitals.", "band_edges_eV": {"HSE06": {"GaN": {"valence": 0.0, "conduction": 3.21}, "amorphous Si₃N₄": {"valence": 0.53, "conduction": 4.98}}, "HISS": {"GaN": {"valence": 0.0, "conduction": 4.06}, "amorphous Si₃N₄": {"valence": 0.43, "conduction": 5.71}}, "TASK": {"GaN": {"valence": 0.0, "conduction": 3.11}, "amorphous Si₃N₄": {"valence": 0.61, "conduction": 5.12}}, "r²SCAN": {"GaN": {"valence": 0.0, "conduction": 2.36}, "amorphous Si₃N₄": {"valence": 0.59, "conduction": 4.15}}, "G₀W₀ from HSE06, in the bulk crystal, on HSE06's scale, with no like correction to the defect's levels": {"known_error": "G₀W₀'s edges aren't shown to be better than the hybrids'. It has no vertex terms or vibrations, its gap of Si is 1.41 eV, or 26% over the 1.12 measured at room temperature, and a start from r²SCAN made seven crystals' gaps 6 to 15% narrower.", "GaN": {"valence": -0.8, "conduction": 3.11}}}, "binding_energy_eV": {"against a free OH radical": {"with both in charge 0": {"HSE06": 4.33, "HISS": 4.53, "r²SCAN": 4.47}, "at the valence edge": {"HSE06": 1.77, "HISS": 1.53, "r²SCAN": 2.59}, "at mid-gap": {"HSE06": 3.37, "HISS": 3.56, "r²SCAN": 3.77}, "at the conduction edge": {"HSE06": 4.23, "HISS": 4.14, "r²SCAN": 4.47}}}, "reaction_energy_at_mid-gap_eV": {"exchanging atoms with O₂ molecules and H₂ molecules": {"HSE06": -2.98, "HISS": -3.33, "r²SCAN": -3.32}, "from H₂O, giving off 1/2 H₂": {"HSE06": -0.37, "HISS": -0.57, "r²SCAN": -0.84}}, "effect on the gap of GaN": {"bare, it has a deep level in the gap; with the passivant, it is neutral across the gap": ["HSE06", "HISS", "r²SCAN"]}, "lowest_held_charges_as_the_Fermi_level_rises_through_that_gap": {"bare": {"HSE06": ["+1", "0", "−1"], "HISS": ["+1", "0", "−1"], "TASK": ["+1", "0", "−1"], "r²SCAN": ["+1", "0"]}, "passivated": {"HSE06": ["0"], "HISS": ["0"], "r²SCAN": ["0"]}}, "charge_transition_levels_eV": {"bare": {"+1/0": {"HSE06": 2.56, "HISS": 3.01, "TASK": 2.06, "r²SCAN": 1.88}, "0/−1": {"HSE06": 3.11, "HISS": 3.66, "TASK": 2.82, "r²SCAN": 2.49}}, "passivated": "No deep level was found."}, "agreement_of_the_functionals": {"spread_of_the_binding_energy_at_mid-gap": "0.40 eV, or 12% of HSE06's binding energy", "all_give_the_reaction_with_the_elements_one_sign": true, "all_give_one_effect_on_the_gap": true}, "bare_at_mid-gap_in_HSE06": [{"charge": "+1", "net_spin_moment_mu_B": 0, "atoms": [{"atom": "Ga136", "bonds_angstrom": {"N121": 1.879, "N129": 1.882, "N122": 1.885}, "bond_angles_degrees": [118.2, 118.5, 119.7], "iao_charge": 0.92, "iao_charge_in_the_clean_stack": 0.68}], "largest_move_of_a_host_atom_angstrom": {"within 5 Å": 0.4, "beyond": 0.06}, "localised_orbitals": [{"eV": 3.47, "spin": "both", "filling": 0.0, "share_on_the_near_atoms": 0.51, "largest_shares": {"Ga136": 0.16, "N121": 0.06, "H186": 0.06, "N129": 0.05}}], "included_correction_for_periodic_images_eV": 0.11}], "passivated_in_HSE06": [{"charge": "0", "net_spin_moment_mu_B": 0, "atoms": [{"atom": "O293", "bonds_angstrom": {"H294": 0.974, "Ga136": 1.816}, "bond_angles_degrees": [115.3], "iao_charge": -0.81}, {"atom": "H294", "bonds_angstrom": {"O293": 0.974}, "iao_charge": 0.35}, {"atom": "Ga136", "bonds_angstrom": {"O293": 1.816, "N129": 1.939, "N121": 1.942, "N122": 1.952}, "bond_angles_degrees": [97.3, 100.5, 111.8, 113.4, 115.2, 117.4], "iao_charge": 0.92, "iao_charge_in_the_clean_stack": 0.68}], "new_bonds_angstrom": {"Ga136–O293": 1.82, "O293–H294": 0.97}, "largest_move_of_a_host_atom_angstrom": {"within 5 Å": 0.17, "beyond": 0.03}, "included_correction_for_periodic_images_eV": 0.0, "near_atoms_angstrom": {"O293": [-0.35, -0.07, 0.42], "H294": [0.47, -0.25, 0.91], "Ga136": [-0.13, 0.32, -1.34], "H186": [-0.13, 1.31, 1.42], "N121": [1.24, -0.97, -1.82], "N129": [-1.92, -0.13, -1.92], "N291": [1.06, -0.61, 2.53], "N122": [0.34, 2.16, -1.8], "N185": [0.04, 2.02, 2.15], "H160": [3.16, -0.3, 0.4], "H156": [-2.2, -1.88, 1.46], "Si229": [0.84, -2.29, 2.27], "Si194": [-0.6, -0.58, 3.28], "N155": [-2.95, -1.39, 0.92], "N280": [-1.88, 0.45, 2.94], "N240": [1.51, -3.05, 0.96], "Si231": [-3.11, 0.33, 1.7], "N242": [-0.86, -2.21, 2.69], "Ga106": [1.23, -0.95, -3.78], "Ga107": [0.35, 2.15, -3.8], "N91": [-0.1, 0.35, -4.43]}}], "hydrogen's_vibrations_in_r²SCAN": {"charge": "0", "stretches_with_only_that_bond's_atoms_moving_per_cm": [{"bond": "O293–H294", "length_angstrom": 0.979, "with_H": {"harmonic": 3366, "anharmonic_fundamental": 3075}, "with_D": {"harmonic": 2450, "anharmonic_fundamental": 2297}}]}, "higher_forms_with_the_passivant": {"charge 0": {"r²SCAN": [{"eV_higher": 0.41, "net_spin_moment_mu_B": 0, "new_bonds_angstrom": {"Ga136–O293": 1.83, "O293–H294": 0.97}}, {"eV_higher": 0.46, "net_spin_moment_mu_B": 0, "new_bonds_angstrom": {"Ga136–O293": 1.98, "Si194–O293": 1.79, "O293–H294": 0.99}, "broken_bonds_angstrom": {"Si194–N277": 3.13}}]}}, "run_times": ["r²SCAN relaxation in our DFT code, 5 runs (291 to 292 atoms): 60 to 221 s each on 16 vCPUs (AMD EPYC).", "search of the defect's forms with the learned potential PET-MAD, 3 runs (291 to 293 atoms): 193 to 498 s each on 16 vCPUs (AMD EPYC, Intel Xeon).", "r²SCAN single point with a search for lower states in our DFT code, 4 runs (291 to 292 atoms): 119 to 293 s each on 16 vCPUs (AMD EPYC).", "r²SCAN rough single points on the proposed forms in our DFT code, 5 runs (291 to 293 atoms): 26 to 317 s each on 16 vCPUs (AMD EPYC, Intel Xeon).", "HSE06 relaxation in our DFT code (292 atoms): 520 s on 16 vCPUs (AMD EPYC).", "HSE06 single point with a search for lower states in our DFT code (292 atoms): 599 s on 32 vCPUs (AMD EPYC).", "HSE06 relaxation in our DFT code, 3 runs (291 atoms): 17 to 29 s each on one H200.", "HSE06 single point with a search for lower states in our DFT code, 3 runs (291 atoms): 39 to 56 s each on one H200.", "HISS single point with a search for lower states in our DFT code, 3 runs (291 atoms): 54 to 72 s each on one H200.", "HISS single point with a search for lower states in our DFT code (292 atoms): 620 s on 32 vCPUs (AMD EPYC).", "TASK single point with a search for lower states in our DFT code, 4 runs (291 to 292 atoms): 135 to 216 s each on 16 vCPUs (AMD EPYC).", "r²SCAN relaxation in our DFT code, 5 runs (293 atoms): 13 to 17 s each on one H100.", "relaxations with a learned potential, and not DFT, 2 runs (293 atoms): 9 to 20 s each on one shared H100.", "r²SCAN single point with a search for lower states in our DFT code (293 atoms): 14 s on one H100.", "HSE06 relaxation in our DFT code (293 atoms): 19 s on one H100.", "HSE06 single point with a search for lower states in our DFT code (293 atoms): 41 s on one H100.", "HISS single point with a search for lower states in our DFT code (293 atoms): 63 s on one H100.", "r²SCAN displacements of hydrogen in our DFT code (293 atoms): 411 s on 16 vCPUs (Intel Xeon 6975P-C)."]}